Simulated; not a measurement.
{"formula": "LiPbSb", "space_group": "P4/nmm", "property": "band gap", "method": {"name": "HSE06, without phonons or spin–orbit coupling, but for the values that name the coupling", "program": "dft", "known_error": "In our tests on 56 compounds of Tl, Pb or Bi, HSE06 without spin–orbit coupling missed the measured gap by 0.5 eV on average, and was usually too wide."}, "notes": ["HSE06's band edges were sought on its k-mesh, at points where the ground state's bands lie at or near their edges, and where its own levels pointed to a narrower gap. So a place that symmetry doesn't fix is usually taken from those bands, and is only rough.", "The change that spin–orbit coupling makes to the gap is from HSE06 made self-consistent with it.", "In our tests on 16 gaps under 4 eV, HSE06 with the coupling was 0.2 eV narrower than measured on average, and it can be 1 eV narrower in an ionic crystal.", "Coordinates of k are in the reciprocal axes of the conventional cell."], "caution": "Some of these results are doubtful; see the notes after them.", "structure": {"origin_choice": 2, "cell": {"a": 4.684, "c": 6.969}, "sites": [["Li", "2a", 0.75, 0.25, 0], ["Pb", "2c", 0.25, 0.25, 0.3248], ["Sb", "2c", 0.25, 0.25, 0.76]], "relaxed_in": "r²SCAN+rVV10", "starting_structure": "a calculated one from the Open Quantum Materials Database"}, "values": {"band_gap_eV": 0.5, "gap_type": "indirect", "valence_top_at": "near k = (0.36, 0, 0.01)", "conduction_bottom_at": "near k = (0.49, 0.13, 0.5)", "least_direct_gap_eV": 1.18, "least_direct_gap_at": "near k = (0.42, 0, 0.28)", "band_gap_with_spin_orbit_eV": 0.0}, "ground_state": {"method": "r²SCAN+rVV10", "program": "dft", "energy_above_hull_meV_per_atom": 0, "band_gap_eV": 0.4, "band_gap_with_spin_orbit_eV": 0.0, "magnetic_order": "none"}, "notes_on_the_results": {"notes": ["With the coupling, any gap is under 0.05 eV."]}, "run_times": {"this_property": ["HSE06 single point with band energies (6 atoms, 108 k-points, bands at 5 k-points): 13 s on 16 vCPUs (AMD EPYC).", "HSE06+SOC single point with band energies, 4 runs (6 atoms, 108 k-points): from 84 s (bands at 10 k-points) to 2.3 min (bands at 11 k-points) on 16 vCPUs (AMD EPYC), summing to 6.8 min.", "Together these used 1.9 vCPU-hours."]}}